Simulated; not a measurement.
{"formula": "Mg2VO4", "space_group": "I4_1/amd", "property": "thermal expansion", "method": {"name": "the quasi-harmonic approximation to first order (Grüneisen's relation), by finite displacements in r²SCAN+U", "program": "The DFT code for the forces and stresses, with our own scripts for the phonons and their sums", "known_error": "In our test of r²SCAN on 31 insulators without moments, mostly simple and all bonded in three dimensions, the mean coefficient near 300 K was typically 9% from the measured one, and nine in ten were within 20%, while the seven whose axes were compared, all uniaxial, were typically 1 × 10⁻⁶/K off along an axis and 4 at worst, which a crystal that expands more may exceed."}, "notes": ["The phonons are frozen waves at 3 special wavevectors, in supercells of up to 56 atoms, with the crystal pulled and pushed by up to 0.8%.", "The modes and the stiffness are kept as at 0 K, so above 300 K a real crystal's coefficient usually rises further than these do.", "The full quasi-harmonic approximation, which lets the crystal soften as it swells and here, as a simplification, takes each frequency as a straight line in the strain, tends to overshoot in insulators.", "The listed modes are at the volume of 0 K, and their Grüneisen parameters are for pressure from all sides. A single mode's is less sure than a group's, above all at a low frequency.", "Left out are defects, melting and other changes of phase, and any anharmonicity beyond the modes' shift with strain.", "The spins are held in their order of 0 K at every temperature, so the change of volume as that order is lost, as in Invar, is left out too, as is their heat capacity.", "Heat's excitation of an ion's low-lying d or f levels isn't calculated, so where such levels are unequally filled the axes can be far off.", "A mean coefficient is over the directions, and at one temperature unless a range is named. The bulk moduli are Reuss's bound. Those at 0 and 300 K are the static lattice's at those temperatures' volumes, so they have only the softening that comes from swelling. The modes are grouped by frequency, and their Grüneisen parameters are weighted by heat capacity. Those, the thermal pressures and any compliances are at the volume of 0 K with zero-point motion, and the mean coefficient is the thermal pressure over three times the modulus there.", "Wavevectors q are in the reciprocal axes of the conventional cell.", "The remaining notes are on the crystal's structure and ground state.", "A real form can lie above another if it is made at high pressure or temperature. DFT can also misrank two forms, as r²SCAN puts rutile above anatase, and hcp Co above bcc.", "r²SCAN+U can choose the wrong magnetic order, or give one to a crystal that really has none.", "A U can give moments to a compound with one d electron that really has none, as it does the metal SrVO₃, and VO₂, whose ions really pair."], "caution": "The crystal's structure or ground state is in some doubt; see the notes after the results.", "values": {"mean_linear_expansion_at_300_K_1e-6_per_K": 6.9, "expansion_by_axis_at_300_K_1e-6_per_K": {"a": 8.2, "b": 8.2, "c": 4.4}, "thermal_pressure_by_axis_at_300_K_MPa_per_K": {"a": 3.5, "b": 3.5, "c": 3.1}, "compliances_at_0_K_per_TPa": {"S11 + S12": 3.49, "S13": -1.35, "S33": 4.52}, "mean_linear_expansion_by_temperature_1e-6_per_K": {"100 K": 1.1, "200 K": 4.8, "300 K": 6.9, "400 K": 8.0, "500 K": 8.6, "700 K": 9.2, "1000 K": 9.6, "1300 K": 9.7}, "mean_linear_expansion_from_300_to_1000_K_1e-6_per_K": 8.9, "fully_quasi_harmonic_expansion_at_300_K_1e-6_per_K": 7.1, "mean_gruneisen_parameter_at_300_K": 1.16, "mean_frequency_by_third_of_the_modes_cm-1": {"lowest": 222, "middle": 378, "highest": 588}, "gruneisen_parameter_by_third_of_the_modes": {"lowest": 0.5, "middle": 1.7, "highest": 1.4}, "part_of_mean_expansion_by_third_of_the_modes_1e-6_per_K": {"lowest": 1.3, "middle": 3.6, "highest": 2.1}, "thermal_pressure_at_300_K_MPa_per_K": 3.4, "zero_point_swelling_percent_of_volume": 0.93, "volume_at_300_K_Å3_per_atom": 10.44, "density_at_300_K_g_per_cm3": 3.72, "static_bulk_modulus_GPa": 169, "bulk_modulus_at_0_K_GPa": 164, "bulk_modulus_at_300_K_GPa": 162, "heat_capacity_at_constant_pressure_at_300_K_J_per_K_mol_atoms": 18.5, "specific_heat_at_300_K_J_per_g_K": 0.793, "calculated_wavevectors": [{"at": "q = (0, 0, 1/2)", "percent_of_zone": 25.0, "modes_as_cm-1_and_gruneisen_parameter": [[96, 0.0], [96, 0.0], [167, 1.8], [179, -0.48], [179, -0.48], [206, 1.05], [206, 1.05], [215, 1.23], [231, 0.82], [243, 0.21], [243, 0.21], [284, 1.3], [292, 1.32], [296, 0.28], [322, 1.24], [337, 1.31], [337, 1.31], [354, 1.94], [360, 2.46], [360, 2.46], [377, 1.31], [390, 2.13], [390, 2.13], [400, 2.06], [400, 2.06], [423, 1.87], [433, 1.69], [456, 1.02], [459, 1.6], [459, 1.43], [459, 1.43], [464, 1.41], [473, 1.32], [521, 1.1], [558, 1.82], [558, 1.82], [604, 1.38], [604, 1.38], [696, 1.28], [756, 1.13], [761, 1.15], [825, 1.08]]}, {"at": "q = (1/2, 0, 0)", "percent_of_zone": 50.0, "modes_as_cm-1_and_gruneisen_parameter": [[82, -2.7], [140, -0.1], [169, 0.0], [186, 0.31], [201, 0.69], [204, 0.57], [228, 1.1], [229, 1.04], [232, 0.03], [249, 1.11], [263, 0.64], [296, 1.55], [304, 1.3], [320, 0.95], [338, 1.46], [344, 1.45], [347, 1.73], [348, 1.37], [350, 1.38], [369, 2.18], [372, 1.69], [380, 1.29], [382, 2.12], [396, 2.04], [402, 1.88], [408, 2.08], [424, 1.73], [426, 1.4], [429, 1.86], [463, 1.78], [468, 1.54], [473, 1.5], [474, 1.22], [515, 1.1], [566, 1.68], [586, 1.6], [615, 1.37], [641, 1.42], [723, 1.2], [749, 1.15], [749, 1.15], [793, 1.1]]}, {"at": "q = (1/2, 1/2, 1/2)", "percent_of_zone": 25.0, "modes_as_cm-1_and_gruneisen_parameter": [[166, -0.2], [166, -0.2], [189, 0.69], [189, 0.69], [206, 0.71], [206, 0.71], [234, 0.59], [234, 0.59], [246, 0.64], [246, 0.64], [298, 1.34], [298, 1.34], [305, 1.24], [305, 1.24], [338, 1.11], [338, 1.11], [345, 1.32], [345, 1.32], [365, 1.88], [365, 1.88], [379, 1.45], [379, 1.45], [382, 2.17], [382, 2.17], [416, 2.1], [416, 2.1], [433, 1.79], [433, 1.79], [434, 1.55], [434, 1.55], [453, 1.77], [453, 1.77], [469, 1.35], [469, 1.35], [581, 1.43], [581, 1.43], [666, 1.37], [666, 1.37], [732, 1.16], [732, 1.16], [758, 1.13], [758, 1.13]]}]}, "measured": ["Measured on Mg2VO4 (spinel, Fd-3m): density 3.66 g/cm³ (X-ray density)."], "structure": {"origin_choice": 2, "cell": {"a": 5.84, "c": 8.467}, "sites": [["Mg", "8c", 0, 0, 0], ["V", "4b", 0, 0.25, 0.375], ["O", "16h", 0, 0.0018, 0.2454]], "relaxed_in": "r²SCAN+U (U = 1 eV on V)", "starting_structure": "a calculated one from the Materials Project"}, "ground_state": {"method": "r²SCAN+U", "program": "dft", "energy_above_hull_meV_per_atom": 43, "magnetic_order": "ferromagnetic", "kind_of_order_is_decided_in_this_method": false}, "notes_on_the_results": {"notes": ["As a check, a set that samples the zone more coarsely (one special wavevector, in a supercell of 28 atoms) gives a mean coefficient of 6.8 × 10⁻⁶/K and a mean Grüneisen parameter of 1.15, both at 300 K. Along an axis the two sets' coefficients differ by up to 0.1 × 10⁻⁶/K. Both sets were chosen from the lattice alone, since none of the learned potentials could guide the choice.", "In the coarser set of wavevectors, the Grüneisen parameters of the groups of modes differ by up to 0.07, and their mean frequencies by up to 1%.", "Modes with a negative Grüneisen parameter cancel 5% of what the rest adds to the mean coefficient. In the coarser set that share is 5%.", "In DFT the crystal has no imaginary mode at the wavevectors that were calculated for these numbers, at the volume that it has at rest. But in the learned potential PET-OMat, which relaxes the structure in place of DFT, the crystal has an imaginary mode of 59i cm⁻¹ at rest or under a slight strain. None of the distortions that DFT tried, which a separate search in learned potentials chose and which were frozen in with nothing relaxed, lowers its energy by as much as 0.3 meV per atom. If it has a very soft mode after all, so few wavevectors miss what that adds.", "A separate calculation of its harmonic spectrum, by frozen waves, found no imaginary mode at its own wavevectors.", "The remaining notes are on the crystal's structure and ground state.", "Another structure of this formula, one built by analogy in space group Imma, lies 29 meV per atom below the crystal.", "The magnetic order is undecided, since the lowest states are too close to rank with confidence.", "The gap depends on the order: in r²SCAN+U and on the same k-points, another state, with opposed spins and no net moment, has a gap that is 0.11 eV wider."]}, "run_times": {"this_property": ["The learned potential PET-OMat, relaxation, and quasi-harmonic phonons in supercells (14-atom unit cell): 2.1 min on 4 vCPUs (AMD EPYC).", "The learned potential PET-OMat, search for soft phonons and shears in small supercells, with nothing relaxed (14-atom unit cell, 4 irreducible q-points): 30 s on 4 vCPUs (AMD EPYC).", "The learned potential PET-MAD, search for soft phonons and shears in small supercells, with nothing relaxed (14-atom unit cell, 4 irreducible q-points): 32 s on 4 vCPUs (AMD EPYC).", "r²SCAN+U single point, 119 runs (spin-polarised): from 9 s (14 atoms, 7×7×7 k-mesh) to 5.4 min (56 atoms, 100 k-points) on 16 vCPUs, summing to 4.2 h.", "r²SCAN+U single point, 14 runs (14 atoms, 7×7×7 k-mesh, spin-polarised): 12 to 25 s each on 4 vCPUs (AMD EPYC), summing to 4.6 min.", "Together these used 67 vCPU-hours."]}}